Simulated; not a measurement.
{"property": "the formation energy and dipole of a step, from a vicinal face", "crystal": "hcp Ru", "terrace": "(0001)", "step": "the open step along [1-100]", "vicinal_face": "(1 1 -2 11)", "PBEsol_sizes_ang": {"terraces' width": 7.39, "step's period": 4.65, "step's height": 2.12}, "series": ["The open step along [1-100] on Ru(0001), by the terraces' width", "The open step along [1-100] between (0001) terraces, on the (1 1 -2 11) faces of hcp crystals, by the crystal"], "method": "Plane-wave PAW DFT in VASP 6.6.1, in r²SCAN+rVV10, PBEsol, RPBE and LDA, with the dataset Ru (made for PBE), a cutoff of 400 eV and 0.3 eV of first-order Methfessel–Paxton smearing, from which the energies are extrapolated to none. In rVV10, b is 11.95. PBEsol relaxed the atoms, keeping their symmetry, until no force passed 0.008 eV/Å, with rough real-space projectors and 11 k-points in the whole zone. Each method's energy is a single point on that structure, stretched to the method's own bulk lattice, on 56 k-points in PBEsol and as dense a mesh in the others. Each slab's energy includes a small correction for the truncation of its Ewald sum. The runs have no spin. There is no spin–orbit, zero-point or thermal term. No reconstruction was tried, though some real faces and edges have one.", "definitions": "A vicinal face is a regular staircase of terraces and steps, each one layer high. The step's energy is the face's energy less that of its terraces, for each period or length of step, so it includes the steps' interaction at this spacing. The terraces' part is read from a straight line through the energies of relaxed flat slabs of 4 to 12 layers, whose single points have 1681 k-points, at as many Ru atoms for the area projected on the terrace. That fit, and the mean that gives the terrace's work function, weight the thicker slabs more. The crystal's two sorts of layer take turns, so the values are means over the two steps of a cell. The dipole is the fall in the work function from the flat terrace's, times the face's area for each period of step and the vacuum's permittivity, and is positive with its positive end outward. Each slab was cut from the bulk crystal with a centre of inversion, so that its two faces are alike, and no atom is held. Lengths are in Å, and atoms are listed from the outermost in. Neighbours are those within 3.15 Å as cut. An atom's move and the mean change in its distances to them are from the slab as cut. Its d centre is the mean energy of its filled d states, relative to the Fermi level.", "known_errors": "This method missed our check against 13 measured step energies, some of which are free energies at high temperature. r²SCAN+rVV10's median error was 17% (PBEsol 11%, LDA 14%, RPBE 41%), within our mark of 20%, but only 61% of clearly different pairs came in the right order, where we asked for 80%. Its eight values on Cu, Ag, Pt and Pb were all within 20%, and two on TiN(100) within 31%. On Nb(110) it was five times the measured value, whose surface probably held oxygen. Its dipoles were 28% under the measured one on Cu(111), and 76% under on Pt(111). In PBEsol tests, steps' energies on Cu(111), Cu(100), Ru(0001), Mo(110) and Ir(111) stayed within ±1.5% in slabs 16 to 24 Å thick. Al's were up to 17% higher at 18 Å than at 24 Å with a denser k-mesh and wider smearing, and their dipoles were up to 3.5 times as large, or of the other sign. From 24 to 36 Å, four of Al's then stayed within ±3%, though their dipoles still moved by 10 to 28%. One on Ir(110) varied by ±9% from 18 to 30 Å, one on Pb(100) by ±10% from 18 to 24 Å, and one on Pb(111) by ±13% from 18 to 36 Å. On wide terraces of Cu and Ag, a k-mesh 1.7 times as dense each way moved them by 1 to 3%. Relaxing in each method moved those on Cu, Ru, Mo and TiN(100) by at most 0.5%. None of 13 steps found a lower structure when shaken in a cell twice as long.", "step_energy_meV_per_period": {"r²SCAN+rVV10": 1222, "PBEsol": 1227, "RPBE": 1013, "LDA": 1277}, "step_energy_meV_per_ang": {"r²SCAN+rVV10": 261.2, "PBEsol": 263.6, "RPBE": 214.4, "LDA": 275.6}, "agreement": "The methods agree on its sign, and their range is 22% of their mean.", "changes_in_PBEsol's_energy_per_period_in_numerical_checks": {"a slab about 13 Å thick in place of 18": "-86 meV (7%)", "a k-mesh about 1.25 times as coarse each way": "+1 meV (0%)", "the two flat slabs of the nearest thicknesses in place of the line through all": "-16 meV (1%)"}, "trial_with_spin": "In r²SCAN+rVV10, on the relaxation's k-mesh and begun with 1 μB on each transition-metal atom, the thinner slab kept up to 0.12 μB on an atom, and changed in energy by +0 meV for each period of step, with its terrace and all that lies beneath.", "vicinal_face's_surface_energy_J_per_m2": {"r²SCAN+rVV10": 3.598, "PBEsol": 3.459, "RPBE": 2.739, "LDA": 3.643}, "vicinal_face's_work_function_eV": {"r²SCAN+rVV10": 4.67, "PBEsol": 4.71, "RPBE": 4.42, "LDA": 4.95}, "step_dipole_debye_per_period": {"r²SCAN+rVV10": 0.416, "PBEsol": 0.406, "RPBE": 0.381, "LDA": 0.396}, "change_in_PBEsol's_dipole_on_the_thinner_slab": "+0.004 debye (1%)", "in_PBEsol": {"missing_neighbours_per_period_beyond_the_terraces'": 4.0, "estimate_from_the_terrace's_energy_and_square_roots_of_neighbour_counts_meV_per_period": 1800, "fall_in_the_step's_energy_by_relaxation_meV_per_period": 196, "slab": {"face": "(1 1 -2 11)", "atoms": {"Ru": 94}, "thickness_in_the_terrace's_layers": 8.5, "cell_ang": [[4.654, 0.0, 0.0], [2.327, 15.372, 0.0], [0.0, 0.0, 29.2]], "upper_face's_atoms_that_lack_neighbours": ["Ru at 2.73 10.71 23.04; 6 neighbours; moved by +0.02 -0.10 -0.17; bonds -3.2%; d centre -2.45 eV", "Ru at 4.25 2.38 22.86; 6 neighbours; moved by -0.01 -0.10 -0.16; bonds -3.1%; d centre -2.44 eV", "Ru at 5.02 9.52 22.71; 8 neighbours; moved by -0.02 +0.01 -0.12; bonds -2.0%; d centre -2.70 eV", "Ru at 1.96 1.21 22.54; 8 neighbours; moved by +0.03 +0.02 -0.11; bonds -1.9%; d centre -2.69 eV", "Ru at 2.72 8.25 22.37; 9 neighbours; moved by +0.01 +0.02 -0.10; bonds -1.7%; d centre -2.84 eV", "Ru at 6.59 15.27 22.19; 9 neighbours; moved by -0.01 +0.00 -0.09; bonds -1.7%; d centre -2.86 eV", "Ru at 5.05 6.97 22.01; 9 neighbours; moved by +0.01 +0.03 -0.08; bonds -1.1%; d centre -2.81 eV", "Ru at 4.28 14.02 21.85; 9 neighbours; moved by +0.01 +0.05 -0.06; bonds -1.2%; d centre -2.82 eV", "Ru at 2.71 5.68 21.67; 9 neighbours; moved by -0.01 +0.03 -0.06; bonds -1.0%; d centre -2.75 eV", "Ru at 1.93 12.70 21.54; 10 neighbours; moved by -0.01 +0.02 +0.00; bonds -0.3%; d centre -2.85 eV", "Ru at 5.04 4.37 21.34; 10 neighbours; moved by +0.00 +0.02 -0.01; bonds -0.3%; d centre -2.86 eV", "Ru at 4.28 11.44 21.20; 11 neighbours; moved by +0.02 +0.04 +0.03; bonds -0.4%; d centre -3.18 eV", "Ru at 2.70 3.12 21.02; 11 neighbours; moved by -0.01 +0.05 +0.04; bonds -0.4%; d centre -3.18 eV"]}}, "terrace's_surface_energy_J_per_m2": {"r²SCAN+rVV10": 3.179, "PBEsol": 3.027, "RPBE": 2.391, "LDA": 3.19}, "terrace's_work_function_eV": {"r²SCAN+rVV10": 5.11, "PBEsol": 5.14, "RPBE": 4.81, "LDA": 5.37}, "bulk_lattices_ang": {"r²SCAN+rVV10": {"a": 2.701, "c": 4.253}, "PBEsol": {"a": 2.687, "c": 4.235}, "RPBE": {"a": 2.728, "c": 4.299}, "LDA": {"a": 2.675, "c": 4.219}}, "run_times": ["r²SCAN+rVV10 fit of a bulk lattice, in VASP (2 atoms): 517 s on 16 vCPUs (AMD EPYC).", "PBEsol fit of a bulk lattice, in VASP (2 atoms): 189 s on 16 vCPUs (AMD EPYC).", "RPBE fit of a bulk lattice, in VASP (2 atoms): 158 s on 16 vCPUs (AMD EPYC).", "LDA fit of a bulk lattice, in VASP (2 atoms): 156 s on 16 vCPUs (AMD EPYC).", "PBEsol relaxation of a slab, in VASP, 2 runs (68 to 94 atoms): 1,136 to 2,685 s each on 32 vCPUs (AMD EPYC).", "r²SCAN+rVV10 single point of a slab, in VASP, 3 runs (68 to 94 atoms): 522 to 18,581 s each on 32 vCPUs (AMD EPYC).", "PBEsol relaxation of a slab, in VASP, 9 runs (4 to 12 atoms): 42 to 439 s each on 16 vCPUs (AMD EPYC, Intel Xeon).", "r²SCAN+rVV10 single point of a slab, in VASP, 9 runs (4 to 12 atoms): 128 to 954 s each on 16 vCPUs (AMD EPYC).", "PBEsol single point of a slab, in VASP, 3 runs (68 to 94 atoms): 2,874 to 8,437 s each on 32 vCPUs (AMD EPYC).", "PBEsol single point of a slab, in VASP, 9 runs (4 to 12 atoms): 56 to 566 s each on 16 vCPUs (AMD EPYC).", "RPBE single point of a slab, in VASP (94 atoms): 10,896 s on 32 vCPUs (AMD EPYC).", "RPBE single point of a slab, in VASP, 9 runs (4 to 12 atoms): 51 to 303 s each on 16 vCPUs (AMD EPYC).", "LDA single point of a slab, in VASP (94 atoms): 9,588 s on 32 vCPUs (AMD EPYC).", "LDA single point of a slab, in VASP, 9 runs (4 to 12 atoms): 35 to 396 s each on 16 vCPUs (AMD EPYC)."]}